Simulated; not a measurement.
{"formula": "AgCuZnSiTe4", "space_group": "I-4", "property": "point defect", "of": {"defect": "Ag vacancy"}, "method": {"name": "HSE06 supercell at one k-point, with the atoms held where r²SCAN+rVV10 left them after a search in PBEsol, and corrected for its size", "program": "VASP 6.6.1, with our DFT code for the band gap and the permittivities, and pydefect 0.10.1 for the correction", "known_error": "This sort of defect wasn't checked systematically, but donors' levels deeper than 0.1 eV were 0.3 eV from measured ones on average, and anion vacancies' 0.5 eV."}, "notes": ["A shallow level's depth isn't the hybrid's own, since the model takes its mass and permittivity from the study in r²SCAN.", "The remaining notes are on the crystal's structure and ground state.", "The ground state's two gaps alone don't show whether spin–orbit coupling has inverted the bands.", "r²SCAN+rVV10 puts Cu's and Ag's filled d levels too high, so such a compound's gap is typically 0.6 to 1.1 eV too narrow, and can close.", "With spin–orbit coupling a gap in r²SCAN+rVV10 is usually too narrow, unless the bands are inverted, so it needn't be nearer the real one than the gap without."], "caution": "Some of these results are doubtful; see the notes after them.", "structure": {"cell": {"a": 6.038, "c": 12.176}, "sites": [["Ag", "2a", 0, 0, 0], ["Cu", "2b", 0, 0, 0.5], ["Zn", "2c", 0, 0.5, 0.25], ["Si", "2d", 0, 0.5, 0.75], ["Te", "8g", 0.228, 0.2461, 0.6266]], "relaxed_in": "r²SCAN+rVV10", "starting_structure": "a calculated one from the Open Quantum Materials Database"}, "values": {"host_band_gap_eV": 0.98, "stable_charges": [0, -1], "transition_levels": [{"charges": "0/-1", "above_valence_band_eV": 0.04, "below_conduction_band_eV": 0.94, "kind": "shallow acceptor"}]}, "ground_state": {"method": "r²SCAN+rVV10", "program": "our DFT code", "energy_above_hull_meV_per_atom": 28, "magnetic_order": "none"}, "notes_on_the_results": {"notes": ["Charges from +1 to −1 were calculated, in a supercell of 48 atoms whose images lie 11.3 Å apart. There, at one mean-value k-point, away from Γ, VASP relaxed six defect structures with PBEsol, and then, with r²SCAN+rVV10, the best at each charge that the defect held. A relaxation stops, often at its first step in the second functional, once it is predicted to gain under 4 meV more in the first or 8 meV in the second, and that gain is counted. One that runs out of steps may have up to 50 meV left. The size correction (after Kumagai and Oba) uses a static permittivity of 11.1 to 11.9 by axis, from our DFT code's perturbation theory with r²SCAN. That functional gives this crystal a direct gap of only 0.48 eV, so the permittivity is a rough one, from a coarse k-mesh that avoids the points of high symmetry.", "VASP then ran HSE06 on two of the defect's structures and on the perfect cell, with the atoms held. Those are the states that were stable in r²SCAN or might become so, and the hybrid hasn't tested any other charge. The valence-band top is the perfect cell's highest level, moved by r²SCAN's step from its k-point to the true top, and the gap of 1.0 eV is HSE06's by our DFT code. These values leave out spin–orbit coupling, which narrows the ground state's gap by 0.17 eV.", "As the Fermi level rises through the gap, the defect's charge goes from 0 to −1. (0/−1) is shallow: no deeper state of its hole was found, and a hydrogen-like model with a calculated band mass of 0.4 free-electron masses binds it by roughly 0.04 eV. No positive state was found to be stable in the gap.", "Counting from the valence-band top, the study from r²SCAN+rVV10's energies, in the same gap, has (0/−1) shallow, about 0.04 eV from the valence-band top by a hydrogen-like model.", "At a charge of −1, its 4 nearest Te (at first 2.72 Å away) move about 0.25 Å inwards.", "In HSE06 some of the charge is in a band at a charge of 0, so that state is left out.", "These further numbers aren't settled. A state at a charge of 0 isn't counted, since some of the charge is in a band. If it is counted, then by HSE06's own states, at 0 and −1, (0/−1) lies 0.09 eV inside the valence band. The energy of so spread a hole depends on the cell. At its one k-point, the perfect crystal's highest filled level lies 0.31 eV below the valence-band top, and the hole gains up to 0.10 eV by exchange with itself."]}, "run_times": {"this_property": ["Our DFT code, r²SCAN single point, 2 runs (8 atoms): 7 s (4×4×4 k-mesh) and 31 s (200 k-points) on 4 vCPUs (Intel Xeon).", "Our DFT code, r²SCAN single point with band energies, 3 runs (8 atoms): from 6 s (5×5×5 k-mesh, bands at 3 k-points) to 46 s (5×5×5 k-mesh, bands at 97 k-points) on 4 vCPUs, summing to 63 s.", "Our DFT code, HSE06 single point with band energies (8 atoms, 75 k-points, bands at 2 k-points): 2.1 min on 16 vCPUs (AMD EPYC).", "Our DFT code, HSE06 single point (8 atoms, 75 k-points): 58 s on 16 vCPUs (AMD EPYC).", "Our DFT code, r²SCAN DFPT permittivity and Born charges with their ground state (8 atoms, 4×4×4 k-mesh): 3.7 min on 16 vCPUs (AMD EPYC).", "Our DFT code, r²SCAN DFPT Γ-point phonons with their ground state (8 atoms, 4×4×4 k-mesh): 13 min on 16 vCPUs (AMD EPYC).", "pydefect, finite-size charge corrections, 6 runs: 2 to 3 s each on 4 vCPUs (AMD EPYC), summing to 13 s.", "Its runs, timed or not, include those on the perfect crystal, and the semilocal search for the defect's structures."]}}